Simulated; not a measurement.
{"formula": "TbVO4", "space_group": "I4_1/amd", "property": "effective masses", "method": {"name": "r²SCAN without spin–orbit coupling or phonons, as the bare bands' conductivity masses, averaged over each edge's carriers at 300 K", "program": "Our DFT code and BoltzTraP2 26.3.1"}, "notes": ["A carrier's mass is the harmonic mean over directions.", "The distance to the next band is the least at one k-point, among the states within 0.1 eV of the edge.", "Real 4f levels, which are left out, can lie within the gap, and then take the place of a band edge.", "The remaining notes are on the crystal's structure and ground state.", "Tb is calculated as trivalent, with its 4f electrons held in the core, so their moment and levels are left out. Its PAW file is pslibrary's, regenerated with an added f projector that was set by agreement with VASP.", "The gap in r²SCAN is usually too narrow, but the 4f levels that are left out, above all Pr's and Tb's, can really lie inside a wide gap, and make the real one narrower still."], "caution": "Some of these results are doubtful; see the notes after them.", "structure": {"origin_choice": 2, "cell": {"a": 7.157, "c": 6.291}, "sites": [["Tb", "4a", 0, 0.75, 0.125], ["V", "4b", 0, 0.25, 0.375], ["O", "16h", 0, 0.0667, 0.2015]], "relaxed_in": "r²SCAN", "starting_structure": "a measured one from the Crystallography Open Database"}, "values": {"electron_mass_mₑ": 1.2, "electron_masses_by_direction_mₑ": {"in the ab plane": 1.4, "along c": 0.99}, "electron_density_of_states_mass_mₑ": 1.2, "effective_density_of_conduction_states_at_300_K_per_cm3": 3.2e+19, "conduction_bottom_at": "Γ", "distance_to_the_next_conduction_band_eV": 0.63, "hole_mass_mₑ": 4.3, "hole_masses_by_direction_mₑ": {"in the ab plane": 3.6, "along c": 6.9}, "hole_density_of_states_mass_mₑ": 6.4, "effective_density_of_valence_states_at_300_K_per_cm3": 4.1e+20, "valence_top_at": "Γ", "distance_to_the_next_valence_band_eV": 0.04}, "ground_state": {"method": "r²SCAN", "program": "our DFT code", "energy_above_hull_meV_per_atom": 0, "magnetic_order_without_4f_moments": "none"}, "notes_on_the_results": {"notes": ["The remaining notes are on the crystal's structure and ground state.", "An estimate puts this formula's other structure higher. It rests on a stored DFT result in our DFT code's r²SCAN+rVV10, shifted by a fit to the scale of our DFT code's r²SCAN. Only the shift depends on a structure that a learned potential relaxed."], "on_the_method": {"known_error": "We have no test on bands as narrow as its holes', whose masses depend strongly on the functional, and whose real carriers often hop as small polarons."}}, "run_times": {"this_property": ["Our DFT code, r²SCAN single point with band energies, 2 runs (12 atoms, 4×4×4 k-mesh): 7 s (bands at 1 k-point) and 8 s (bands at 40 k-points) on 4 vCPUs (AMD EPYC).", "Our DFT code, r²SCAN single point with band energies, 4 runs (12 atoms, 4×4×4 k-mesh): from 7 s to 10 s (both of those: bands at 320 k-points) on 16 vCPUs (AMD EPYC), summing to 36 s.", "BoltzTraP2, band interpolation and Boltzmann transport (12 atoms, 7 bands, 476 irreducible k-points): 7 s on 4 vCPUs (Intel Xeon).", "Together these used 11 vCPU-minutes."]}}